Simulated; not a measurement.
{"series": "decomposition of an adsorbed fragment, as the reaction changes (crystal: Si; face: (001)-2×1; cover of the other sites: none; site: the two atoms of one dimer; other atom's group: H; a guest atom: with one P atom just under the site)", "what_changes": "the reaction", "about": "These values are gathered from the members' own records, and the series may have further members that aren't given here. A pair of members is compared in the methods that have both. The methods disagree on it if two put it in opposite orders, each by more than any stated margin, and it's otherwise too close to tell if one is within that margin. Signs are counted likewise. A percentage is null where the mean size is within the margin. Agreement between methods doesn't show that they're right.", "quantities": [{"quantity": "the barrier from the lowest earlier minimum on the surface to the saddle, in eV", "methods_and_checks": ["Plane-wave PAW DFT on slabs in the DFT code, with no zero-point terms. A learned potential proposed the structures, r²SCAN+rVV10 converged them, and any other method is a single point on those. This sort of step missed our check against measurements. Against a barrier that we estimated from the measured lifetime of SiH₃ on Si(001) and an assumed prefactor, with zero-point terms added and the lowest of our mechanisms, r²SCAN+rVV10 was 0.34 eV too low (36% of its size). On the same structures the error was 0.34 eV (37%) in HSE06-D3(BJ), 0.53 eV (56%) in rev-vdW-DF2, 0.40 eV (43%) in RPBE. RPBE has no dispersion term, so can put a state that dispersion binds, as it does a large adsorbed molecule, far too high. The methods' agreement is therefore also counted without it."], "members": [{"member": "BH₂* → BH* + H*, at the two atoms of one dimer (Si–BH₂ and Si–H)", "note": "Its own record lists a doubt. The program warned of one of its states in HSE06-D3(BJ), rev-vdW-DF2 and RPBE.", "r²SCAN+rVV10": 1.24, "HSE06-D3(BJ)": 1.39, "rev-vdW-DF2": 1.16, "RPBE": 1.23}, {"member": "GeH₃* → GeH₂* + H*, at the two atoms of one dimer (Si–GeH₃ and Si–H)", "note": "Its own record lists a doubt. In one of its states a bare dimer is flat, and the methods disagree on what that costs.", "r²SCAN+rVV10": 0.63, "HSE06-D3(BJ)": 0.78, "rev-vdW-DF2": 0.74, "RPBE": 0.82}, {"member": "PH₂* → PH* + H*, at the two atoms of one dimer (Si–PH₂ and Si–H)", "note": "Its own record lists a doubt. In one of its states a bare dimer is flat, and the methods disagree on what that costs.", "r²SCAN+rVV10": 0.66, "HSE06-D3(BJ)": 0.87, "rev-vdW-DF2": 0.8, "RPBE": 0.82}, {"member": "SiH₃* → SiH₂* + H*, at the two atoms of one dimer (Si–SiH₃ and Si–H)", "note": "Its own record lists a doubt. In one of its states a bare dimer is flat, and the methods disagree on what that costs.", "r²SCAN+rVV10": 0.86, "HSE06-D3(BJ)": 0.99, "rev-vdW-DF2": 1.01, "RPBE": 1.08}], "agreement": {"margin": 0.03, "all methods but RPBE": {"on_each_member's_sign": {"agree": 4, "disagree": 0}, "on_each_pair's_order": {"agree": 5, "disagree": 0, "too_close_to_tell": 1}}, "all methods": {"on_each_member's_sign": {"agree": 4, "disagree": 0}, "on_each_pair's_order": {"agree": 5, "disagree": 0, "too_close_to_tell": 1}}, "HSE06-D3(BJ) against r²SCAN+rVV10": {"on_each_member's_sign": {"agree": 4, "disagree": 0}, "on_each_pair's_order": {"agree": 5, "disagree": 0, "too_close_to_tell": 1}, "mean_difference": 0.16, "mean_absolute_difference_as_percent_of_the_mean_size": 18.9, "mean_absolute_difference_in_changes_between_members_as_percent_of_their_mean_size": 11.8}, "rev-vdW-DF2 against r²SCAN+rVV10": {"on_each_member's_sign": {"agree": 4, "disagree": 0}, "on_each_pair's_order": {"agree": 5, "disagree": 0, "too_close_to_tell": 1}, "mean_difference": 0.08, "mean_absolute_difference_as_percent_of_the_mean_size": 14.2, "mean_absolute_difference_in_changes_between_members_as_percent_of_their_mean_size": 35.5}, "RPBE against r²SCAN+rVV10": {"on_each_member's_sign": {"agree": 4, "disagree": 0}, "on_each_pair's_order": {"agree": 5, "disagree": 0, "too_close_to_tell": 1}, "mean_difference": 0.14, "mean_absolute_difference_as_percent_of_the_mean_size": 17.1, "mean_absolute_difference_in_changes_between_members_as_percent_of_their_mean_size": 35.5}}}, {"quantity": "the largest rise on the whole way from the reactants to the products, any desorption included, in eV", "methods_and_checks": ["Plane-wave PAW DFT on slabs in the DFT code, with no zero-point terms. A learned potential proposed the structures, r²SCAN+rVV10 converged them, and any other method is a single point on those. This sort of step missed our check against measurements. Against a barrier that we estimated from the measured lifetime of SiH₃ on Si(001) and an assumed prefactor, with zero-point terms added and the lowest of our mechanisms, r²SCAN+rVV10 was 0.34 eV too low (36% of its size). On the same structures the error was 0.34 eV (37%) in HSE06-D3(BJ), 0.53 eV (56%) in rev-vdW-DF2, 0.40 eV (43%) in RPBE. RPBE has no dispersion term, so can put a state that dispersion binds, as it does a large adsorbed molecule, far too high. The methods' agreement is therefore also counted without it."], "members": [{"member": "BH₂* → BH* + H*, at the two atoms of one dimer (Si–BH₂ and Si–H)", "note": "Its own record lists a doubt. The program warned of one of its states in HSE06-D3(BJ), rev-vdW-DF2 and RPBE.", "r²SCAN+rVV10": 1.24, "HSE06-D3(BJ)": 1.39, "rev-vdW-DF2": 1.16, "RPBE": 1.23}, {"member": "GeH₃* → GeH₂* + H*, at the two atoms of one dimer (Si–GeH₃ and Si–H)", "note": "Its own record lists a doubt. In one of its states a bare dimer is flat, and the methods disagree on what that costs.", "r²SCAN+rVV10": 0.63, "HSE06-D3(BJ)": 0.78, "rev-vdW-DF2": 0.74, "RPBE": 0.82}, {"member": "PH₂* → PH* + H*, at the two atoms of one dimer (Si–PH₂ and Si–H)", "note": "Its own record lists a doubt. In one of its states a bare dimer is flat, and the methods disagree on what that costs.", "r²SCAN+rVV10": 0.66, "HSE06-D3(BJ)": 0.87, "rev-vdW-DF2": 0.8, "RPBE": 0.82}, {"member": "SiH₃* → SiH₂* + H*, at the two atoms of one dimer (Si–SiH₃ and Si–H)", "note": "Its own record lists a doubt. In one of its states a bare dimer is flat, and the methods disagree on what that costs.", "r²SCAN+rVV10": 0.86, "HSE06-D3(BJ)": 0.99, "rev-vdW-DF2": 1.01, "RPBE": 1.08}], "agreement": {"margin": 0.03, "all methods but RPBE": {"on_each_member's_sign": {"agree": 4, "disagree": 0}, "on_each_pair's_order": {"agree": 5, "disagree": 0, "too_close_to_tell": 1}}, "all methods": {"on_each_member's_sign": {"agree": 4, "disagree": 0}, "on_each_pair's_order": {"agree": 5, "disagree": 0, "too_close_to_tell": 1}}, "HSE06-D3(BJ) against r²SCAN+rVV10": {"on_each_member's_sign": {"agree": 4, "disagree": 0}, "on_each_pair's_order": {"agree": 5, "disagree": 0, "too_close_to_tell": 1}, "mean_difference": 0.16, "mean_absolute_difference_as_percent_of_the_mean_size": 18.9, "mean_absolute_difference_in_changes_between_members_as_percent_of_their_mean_size": 11.8}, "rev-vdW-DF2 against r²SCAN+rVV10": {"on_each_member's_sign": {"agree": 4, "disagree": 0}, "on_each_pair's_order": {"agree": 5, "disagree": 0, "too_close_to_tell": 1}, "mean_difference": 0.08, "mean_absolute_difference_as_percent_of_the_mean_size": 14.2, "mean_absolute_difference_in_changes_between_members_as_percent_of_their_mean_size": 35.5}, "RPBE against r²SCAN+rVV10": {"on_each_member's_sign": {"agree": 4, "disagree": 0}, "on_each_pair's_order": {"agree": 5, "disagree": 0, "too_close_to_tell": 1}, "mean_difference": 0.14, "mean_absolute_difference_as_percent_of_the_mean_size": 17.1, "mean_absolute_difference_in_changes_between_members_as_percent_of_their_mean_size": 35.5}}}, {"quantity": "the reaction energy, in eV", "methods_and_checks": ["Plane-wave PAW DFT on slabs in the DFT code, with no zero-point terms. A learned potential proposed the structures, r²SCAN+rVV10 converged them, and any other method is a single point on those. This sort of step missed our check against measurements. Against a barrier that we estimated from the measured lifetime of SiH₃ on Si(001) and an assumed prefactor, with zero-point terms added and the lowest of our mechanisms, r²SCAN+rVV10 was 0.34 eV too low (36% of its size). On the same structures the error was 0.34 eV (37%) in HSE06-D3(BJ), 0.53 eV (56%) in rev-vdW-DF2, 0.40 eV (43%) in RPBE. RPBE has no dispersion term, so can put a state that dispersion binds, as it does a large adsorbed molecule, far too high. The methods' agreement is therefore also counted without it."], "members": [{"member": "BH₂* → BH* + H*, at the two atoms of one dimer (Si–BH₂ and Si–H)", "note": "Its own record lists a doubt.", "r²SCAN+rVV10": -0.47, "HSE06-D3(BJ)": -0.39, "rev-vdW-DF2": -0.34, "RPBE": -0.29}, {"member": "GeH₃* → GeH₂* + H*, at the two atoms of one dimer (Si–GeH₃ and Si–H)", "note": "Its own record lists a doubt. In one of its states a bare dimer is flat, and the methods disagree on what that costs.", "r²SCAN+rVV10": -1.28, "HSE06-D3(BJ)": -1.21, "rev-vdW-DF2": -1.15, "RPBE": -1.11}, {"member": "PH₂* → PH* + H*, at the two atoms of one dimer (Si–PH₂ and Si–H)", "note": "Its own record lists a doubt. In one of its states a bare dimer is flat, and the methods disagree on what that costs.", "r²SCAN+rVV10": -0.9, "HSE06-D3(BJ)": -0.79, "rev-vdW-DF2": -0.77, "RPBE": -0.74}, {"member": "SiH₃* → SiH₂* + H*, at the two atoms of one dimer (Si–SiH₃ and Si–H)", "note": "Its own record lists a doubt. In one of its states a bare dimer is flat, and the methods disagree on what that costs.", "r²SCAN+rVV10": -1.14, "HSE06-D3(BJ)": -1.06, "rev-vdW-DF2": -0.98, "RPBE": -0.95}], "agreement": {"margin": 0.03, "all methods but RPBE": {"on_each_member's_sign": {"agree": 4, "disagree": 0}, "on_each_pair's_order": {"agree": 6, "disagree": 0}}, "all methods": {"on_each_member's_sign": {"agree": 4, "disagree": 0}, "on_each_pair's_order": {"agree": 6, "disagree": 0}}, "HSE06-D3(BJ) against r²SCAN+rVV10": {"on_each_member's_sign": {"agree": 4, "disagree": 0}, "on_each_pair's_order": {"agree": 6, "disagree": 0}, "mean_difference": 0.085, "mean_absolute_difference_as_percent_of_the_mean_size": 9.0, "mean_absolute_difference_in_changes_between_members_as_percent_of_their_mean_size": 4.5}, "rev-vdW-DF2 against r²SCAN+rVV10": {"on_each_member's_sign": {"agree": 4, "disagree": 0}, "on_each_pair's_order": {"agree": 6, "disagree": 0}, "mean_difference": 0.138, "mean_absolute_difference_as_percent_of_the_mean_size": 14.5, "mean_absolute_difference_in_changes_between_members_as_percent_of_their_mean_size": 3.4}, "RPBE against r²SCAN+rVV10": {"on_each_member's_sign": {"agree": 4, "disagree": 0}, "on_each_pair's_order": {"agree": 6, "disagree": 0}, "mean_difference": 0.175, "mean_absolute_difference_as_percent_of_the_mean_size": 18.5, "mean_absolute_difference_in_changes_between_members_as_percent_of_their_mean_size": 3.7}}}]}